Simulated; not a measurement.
{"formula": "K2ZrI2Br4", "space_group": "C2/m", "property": "Bader charges", "method": {"name": "r²SCAN+rVV10, with Bader's analysis of the density", "program": "our DFT code", "known_error": "In our tests on over 100 crystals, our DFT code's and VASP's mean charges of an element differed by 0.01 e in the median, and by about 0.3 e at most, in perchlorates, where our DFT code's match a calculation with all the electrons."}, "notes": ["A Bader charge is not an oxidation state: in a salt it's usually smaller, and in an alloy it also counts how the atoms share the space.", "Our own script averages the atoms' charges, and gives any maximum of the density on a bond between two like atoms of a non-metal or metalloid to those atoms.", "The values leave out spin–orbit coupling.", "The remaining notes are on the crystal's structure and ground state.", "The gap of a halide in r²SCAN+rVV10 is typically 25 to 35% too narrow, by our tests.", "With spin–orbit coupling a gap in r²SCAN+rVV10 is usually too narrow, so it needn't be nearer the real one than the gap without."], "values": {"mean_charges_e": {"K": 0.87, "Zr": 2.21, "I": -0.62, "Br": -0.68}, "mean_basin_volumes_Å3": {"K": 23.4, "Zr": 13.1, "I": 49.2, "Br": 39.6}}, "structure": {"cell": {"a": 13.412, "b": 7.484, "c": 7.636, "beta": 124.11}, "sites": [["K", "4i", 0.2482, 0, 0.7902], ["Zr", "2a", 0, 0, 0], ["I", "4i", 0.2521, 0, 0.3344], ["Br", "8j", 0.0396, 0.2465, 0.801]], "relaxed_in": "r²SCAN+rVV10", "starting_structure": "a calculated one from the Alexandria database"}, "ground_state": {"method": "r²SCAN+rVV10", "program": "our DFT code", "energy_above_hull_meV_per_atom": 13, "magnetic_order": "none"}, "run_times": {"this_property": ["Our DFT code, r²SCAN+rVV10 single point with Bader charges (9 atoms, 5×5×5 k-mesh): 45 s on 4 vCPUs (Intel Xeon)."]}}